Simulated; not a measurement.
{"material": "amorphous SiO₂/largely crystalline HfO₂ with an oxide layer of P, at 10.9×10¹⁴ cations/cm²", "family": "thinner and thicker dipole layers between amorphous silica and largely crystalline hafnia", "design": {"dopant": "P", "codopant": null, "share": 50, "cations": 12}, "added_cations_1e14_per_cm2": {"P": 10.88}, "method": "Learned potentials made this structure. NEP89 quenched the two films, and PET-MAD relaxed them, and then, with every mass set to 25 u, melted the middle of the stack at 5000 K, held it at 3200 K for 4.5 ps, cooled it to 1400 K in 9 ps and then to 100 K, and relaxed it. r²SCAN at 500 eV (PAW, Γ point, dipole correction) then relaxed it for up to 12 steps, towards 0.12 eV/Å. Atoms tagged 0 stayed where the potentials put them, and those tagged 2 moved as one body. The undoped stacks' and crystalline oxides' values were calculated beforehand in the DFT code, with the same PAW files. A threshold shift is the vacuum step of a blank, which is the same stack with a layer of HfO₂, less this stack's. In trials with P alone, at eight cations a cell, no chain of bonds joined the silica to the hafnia in 3 of 16 cells. The shift of such a cell is that of two separate faces with the oxide between them, and not of a bonded gate stack. The blank's layer has as many cations as this one. What HSE06 adds to the blank is taken from a blank with eight. No cell was tested for whether bonds still join the silica to the hafnia.", "check_against_measurements": "At this dose the method failed its check. With La, Al and Y, mean shifts from the blank were 0.37 V off, where predicting no shift gives 0.29, though the three came out in the measured order. From the stack with no layer, which wasn't the check's zero, they were 0.20 V off. The measured values were interpolated or scaled from other doses, and the other elements and quantities are unchecked at this one. No measured shift was compared for P.", "limits": "There is no silicon channel, gate metal or fixed charge, and the layer was put at the interface by hand. The potentials have no explicit long-range electrostatics. PET-MAD's energies favour large dipoles more than r²SCAN's do, so it probably exaggerates differences between layers. The slab's free faces can set its gap. The melt's height is fixed by an assumed volume for each oxide, which the added thickness mostly repeats.", "note": "This is one small glass. Its step scatters from glass to glass by 0.6 to 1.2 V, depending on the layer, so only the mean of many is a prediction. A state's shares are as the DFT code divides it among the atoms, and another division would give other shares.", "zero_of_the_shifts": "The blank only adds HfO₂ to HfO₂, which should shift nothing, yet its vacuum step lies 0.41 ± 0.05 V from that of the stack with no layer, for an unknown cause. So the zero of these shifts is unsure by about that much, and those from the blank were mostly more negative than the measured ones.", "threshold_shift_of_all_cells_V": {"mean": -1.039, "standard_error": 0.156, "cells": 119, "mean_from_the_stack_with_no_layer": -0.634}, "r2SCAN": {"vacuum_step_hafnia_less_silica_eV": 1.577, "slab_gap_eV": 2.39, "highest_filled_state_shares": {"Si": 0.0, "O": 0.95, "Hf": 0.05, "P": 0.01}, "lowest_empty_state_shares": {"Si": 0.31, "O": 0.69, "Hf": 0.0, "P": 0.0}, "threshold_shift_V": -3.03, "largest_force_left_eV_per_angstrom": 0.066, "dopants": {"P": {"effective_coordination_number": 3.87, "oxygen_bond_angstrom": 1.532, "share_of_its_oxygens_on_Si": 0.17, "share_of_its_oxygens_on_Hf": 0.56}}, "Si_O_Si_bridges": 44, "oxygens_on_one_Si": 8, "O_O_bonds": 0}, "structure_from_the_learned_potentials": {"cell_angstrom": [10.5, 10.5, 32.0], "elements": "Si O Si O O O O O O Si O O Si O O O Si O O O Si O O O Si O O O O O Si O Si Si Si Si Si Si O O O O O Si Si O O O Si O O Si O Si Si O O Si O Si O O O O Si O O O O O Si O O O O Hf O O O O Hf O O Hf O Hf Hf O O O O O Hf O Hf O Hf O Hf Hf Hf O Hf O Hf O Hf O Hf O O Hf O O Hf O Hf O O O O O O Hf Hf Hf Hf O O O O Hf O O O O O O O O O Hf O O O O O O O P O O P O P O O O O O O O O P P O O O P O O P O O O P P O O P O O O P P O", "tags": "110101100111101110000000111110101111000111001001001010011001101110010001122221121222121211112112111212122211222112112211121112211222222211112212111111111111111111111111111111111111111111", "positions_angstrom": [[9.957, 3.83, 12.95], [5.278, 2.481, 14.898], [9.562, 9.841, 6.37], [0.303, 6.988, 11.714], [8.583, 8.67, 5.762], [3.39, 3.039, 11.426], [1.415, 1.297, 11.727], [3.155, 3.699, 7.925], [9.185, 4.072, 5.666], [5.176, 6.024, 10.739], [1.741, 10.492, 9.508], [0.014, 9.41, 11.067], [7.527, 7.674, 9.589], [2.905, 9.26, 7.658], [3.276, 8.472, 10.203], [5.496, 3.178, 9.713], [2.261, 9.01, 9.107], [1.441, 1.63, 7.361], [7.373, 2.01, 5.845], [2.531, 6.176, 7.375], [7.741, 3.559, 6.296], [5.068, 5.57, 7.655], [2.299, 7.861, 5.435], [6.284, 1.317, 8.116], [0.702, 0.314, 10.666], [1.408, 3.006, 9.7], [9.1, 7.359, 9.807], [0.911, 3.837, 12.186], [6.588, 9.964, 13.069], [8.574, 0.166, 7.387], [7.77, 9.345, 12.131], [7.752, 3.458, 7.952], [4.08, 8.672, 11.561], [6.772, 2.59, 8.948], [4.986, 3.217, 11.289], [5.373, 0.479, 12.604], [7.122, 0.737, 6.86], [2.515, 6.272, 5.758], [0.587, 4.054, 7.381], [3.212, 8.791, 12.961], [5.69, 1.984, 12.106], [3.861, 5.665, 9.781], [2.121, 0.061, 5.457], [1.067, 1.28, 5.792], [9.711, 6.832, 12.912], [4.037, 5.784, 5.281], [10.129, 0.573, 5.458], [1.064, 7.913, 9.22], [3.575, 5.255, 8.21], [0.416, 9.106, 6.882], [7.628, 1.919, 10.178], [7.108, 8.424, 6.461], [9.049, 2.805, 11.944], [5.492, 5.781, 6.095], [1.964, 9.177, 6.332], [7.274, 8.93, 10.635], [4.768, 10.126, 11.357], [1.657, 3.068, 8.097], [7.347, 8.009, 8.021], [1.806, 2.845, 11.276], [6.558, 6.424, 9.944], [6.373, 9.893, 6.302], [4.946, 7.332, 11.668], [7.5, 3.358, 15.803], [10.494, 7.889, 10.418], [0.985, 2.749, 5.083], [1.237, 5.369, 5.21], [9.927, 1.23, 10.124], [6.233, 7.219, 5.829], [6.572, 4.59, 5.768], [0.334, 4.105, 5.78], [8.607, 8.089, 12.752], [8.432, 7.31, 20.777], [2.325, 8.212, 25.097], [0.562, 3.278, 26.912], [4.074, 7.098, 25.383], [5.819, 5.692, 24.898], [9.534, 0.894, 16.69], [7.395, 6.864, 23.087], [7.578, 0.471, 26.848], [4.435, 2.683, 21.502], [4.07, 3.282, 26.91], [0.568, 0.469, 26.854], [4.067, 1.847, 25.385], [9.173, 2.809, 20.702], [0.574, 7.095, 25.39], [7.599, 3.735, 21.905], [7.565, 3.281, 26.908], [0.455, 1.162, 19.528], [1.086, 4.056, 21.845], [1.401, 9.183, 22.595], [6.846, 5.307, 21.041], [9.316, 4.431, 26.485], [5.759, 2.691, 17.419], [6.121, 0.196, 22.872], [2.312, 0.435, 24.9], [9.728, 9.686, 23.015], [2.678, 8.402, 16.828], [1.791, 4.56, 17.528], [2.316, 4.43, 26.485], [2.61, 0.268, 22.823], [5.817, 2.963, 25.09], [9.895, 0.011, 18.381], [4.066, 5.722, 26.851], [0.564, 1.845, 25.383], [4.08, 8.53, 26.912], [5.45, 5.92, 22.295], [0.377, 1.096, 22.848], [5.819, 4.432, 26.479], [7.573, 8.531, 26.91], [5.824, 8.215, 25.088], [3.137, 7.939, 21.792], [4.453, 3.151, 19.526], [9.317, 5.691, 24.904], [0.625, 2.19, 21.162], [8.209, 0.956, 19.183], [9.327, 9.683, 26.481], [9.327, 8.213, 25.096], [4.709, 7.139, 20.906], [2.585, 1.713, 21.355], [7.749, 9.62, 23.116], [0.578, 8.528, 26.917], [3.996, 6.963, 23.327], [4.955, 9.948, 19.614], [9.448, 2.818, 16.336], [7.569, 1.847, 25.379], [5.826, 9.68, 26.48], [5.369, 0.861, 21.043], [5.65, 3.85, 22.59], [5.821, 0.438, 24.898], [7.565, 5.723, 26.857], [7.573, 7.098, 25.384], [4.07, 0.471, 26.853], [2.315, 2.959, 25.1], [9.322, 0.438, 24.893], [2.31, 5.687, 24.902], [3.496, 4.611, 21.576], [4.201, 1.639, 23.308], [4.21, 9.576, 22.818], [4.703, 6.916, 16.461], [0.568, 5.72, 26.862], [2.325, 9.68, 26.485], [7.339, 1.869, 23.116], [9.316, 2.965, 25.091], [9.208, 5.282, 12.795], [4.344, 9.055, 15.224], [0.023, 6.94, 14.309], [9.961, 3.21, 14.393], [2.01, 10.113, 14.78], [4.211, 8.352, 16.613], [8.518, 6.849, 15.844], [0.094, 5.406, 16.346], [8.782, 1.588, 11.09], [4.982, 8.967, 17.719], [2.067, 4.934, 21.05], [4.321, 0.942, 18.386], [0.982, 9.124, 18.467], [1.817, 6.423, 21.229], [9.101, 5.231, 22.164], [4.189, 0.455, 13.725], [0.26, 7.903, 16.501], [1.899, 4.429, 19.598], [5.435, 4.728, 16.095], [1.36, 7.96, 17.612], [8.246, 8.791, 20.248], [4.452, 5.992, 14.066], [6.786, 9.191, 20.432], [1.639, 6.635, 18.222], [8.197, 2.448, 19.471], [8.679, 8.836, 18.798], [2.94, 5.258, 15.98], [6.001, 3.238, 15.914], [3.305, 9.402, 20.346], [6.902, 2.836, 20.184], [3.267, 3.057, 17.383], [9.964, 6.672, 15.784], [4.384, 2.458, 18.188], [9.834, 7.568, 22.769], [5.427, 4.721, 11.68], [8.7, 6.685, 22.244], [0.635, 3.098, 17.236], [9.271, 9.679, 21.015], [8.586, 3.254, 18.264], [3.288, 9.776, 14.193], [4.316, 5.645, 15.468], [8.546, 0.356, 11.969]]}, "structure_after_r2SCAN": {"cell_angstrom": [10.5, 10.5, 32.0], "elements": "Si O Si O O O O O O Si O O Si O O O Si O O O Si O O O Si O O O O O Si O Si Si Si Si Si Si O O O O O Si Si O O O Si O O Si O Si Si O O Si O Si O O O O Si O O O O O Si O O O O Hf O O O O Hf O O Hf O Hf Hf O O O O O Hf O Hf O Hf O Hf Hf Hf O Hf O Hf O Hf O Hf O O Hf O O Hf O Hf O O O O O O Hf Hf Hf Hf O O O O Hf O O O O O O O O O Hf O O O O O O O P O O P O P O O O O O O O O P P O O O P O O P O O O P P O O P O O O P P O", "tags": "110101100111101110000000111110101111000111001001001010011001101110010001122221121222121211112112111212122211222112112211121112211222222211112212111111111111111111111111111111111111111111", "positions_angstrom": [[9.896, 3.886, 12.943], [4.887, 2.838, 14.813], [9.562, 9.841, 6.37], [0.3, 7.022, 11.708], [8.583, 8.67, 5.762], [3.376, 3.091, 11.398], [1.427, 1.326, 11.713], [3.155, 3.699, 7.925], [9.185, 4.072, 5.666], [5.165, 6.067, 10.75], [1.749, 10.511, 9.502], [0.021, 9.442, 11.054], [7.518, 7.699, 9.597], [2.905, 9.26, 7.658], [3.3, 8.466, 10.156], [5.504, 3.218, 9.712], [2.256, 9.024, 9.11], [1.441, 1.63, 7.361], [7.373, 2.01, 5.845], [2.531, 6.176, 7.375], [7.741, 3.559, 6.296], [5.068, 5.57, 7.655], [2.299, 7.861, 5.435], [6.284, 1.317, 8.116], [0.713, 0.34, 10.666], [1.399, 3.036, 9.694], [9.094, 7.399, 9.795], [0.867, 3.846, 12.194], [6.536, 10.009, 13.016], [8.574, 0.166, 7.387], [7.726, 9.383, 12.098], [7.752, 3.458, 7.952], [4.065, 8.717, 11.532], [6.764, 2.595, 8.954], [4.973, 3.265, 11.294], [5.331, 0.523, 12.539], [7.122, 0.737, 6.86], [2.515, 6.272, 5.758], [0.587, 4.054, 7.381], [3.15, 8.907, 12.872], [5.697, 2.025, 12.068], [3.861, 5.686, 9.771], [2.121, 0.061, 5.457], [1.067, 1.28, 5.792], [9.672, 6.88, 12.886], [4.037, 5.784, 5.281], [10.129, 0.573, 5.458], [1.053, 7.936, 9.214], [3.575, 5.255, 8.21], [0.416, 9.106, 6.882], [7.634, 1.918, 10.152], [7.108, 8.424, 6.461], [9.023, 2.828, 11.922], [5.492, 5.781, 6.095], [1.964, 9.177, 6.332], [7.243, 8.983, 10.587], [4.748, 10.171, 11.279], [1.657, 3.068, 8.097], [7.347, 8.009, 8.021], [1.788, 2.882, 11.286], [6.552, 6.444, 9.948], [6.373, 9.893, 6.302], [4.947, 7.389, 11.656], [7.14, 3.627, 15.708], [10.488, 7.919, 10.423], [0.985, 2.749, 5.083], [1.237, 5.369, 5.21], [9.936, 1.255, 10.12], [6.233, 7.219, 5.829], [6.572, 4.59, 5.768], [0.334, 4.105, 5.78], [8.569, 8.123, 12.662], [7.992, 7.626, 20.776], [1.85, 8.626, 25.106], [0.087, 3.692, 26.921], [3.599, 7.512, 25.392], [5.344, 6.106, 24.906], [9.156, 1.168, 16.708], [6.915, 7.245, 23.082], [7.103, 0.886, 26.857], [3.946, 3.044, 21.503], [3.595, 3.696, 26.919], [0.093, 0.883, 26.863], [3.593, 2.261, 25.394], [8.747, 3.171, 20.648], [0.099, 7.509, 25.399], [7.125, 4.1, 21.846], [7.091, 3.695, 26.916], [0.027, 1.49, 19.527], [0.587, 4.437, 21.801], [0.957, 9.543, 22.576], [6.37, 5.686, 21.044], [8.841, 4.845, 26.494], [5.389, 3.028, 17.35], [5.646, 0.597, 22.895], [1.837, 0.849, 24.909], [9.239, 10.046, 23.029], [2.276, 8.758, 16.716], [1.431, 4.84, 17.525], [1.841, 4.844, 26.494], [2.12, 0.646, 22.863], [5.343, 3.377, 25.099], [9.474, 0.313, 18.436], [3.591, 6.136, 26.86], [0.089, 2.259, 25.392], [3.605, 8.944, 26.92], [4.969, 6.281, 22.316], [-0.108, 1.449, 22.817], [5.344, 4.846, 26.488], [7.098, 8.945, 26.918], [5.349, 8.629, 25.097], [2.685, 8.315, 21.764], [4.055, 3.503, 19.493], [8.842, 6.105, 24.913], [0.172, 2.544, 21.158], [7.772, 1.298, 19.153], [8.852, 10.097, 26.49], [8.852, 8.627, 25.105], [4.236, 7.459, 20.904], [2.116, 2.066, 21.352], [7.275, 10.004, 23.086], [0.104, 8.942, 26.926], [3.517, 7.36, 23.321], [4.55, 10.32, 19.62], [9.093, 3.073, 16.347], [7.094, 2.261, 25.388], [5.352, 10.094, 26.489], [4.932, 1.242, 21.034], [5.189, 4.205, 22.555], [5.346, 0.852, 24.906], [7.09, 6.138, 26.866], [7.099, 7.512, 25.393], [3.596, 0.886, 26.862], [1.84, 3.373, 25.109], [8.847, 0.852, 24.902], [1.835, 6.101, 24.91], [3.005, 4.954, 21.564], [3.728, 2.028, 23.3], [3.732, 9.979, 22.767], [4.288, 7.199, 16.496], [0.093, 6.134, 26.871], [1.85, 10.094, 26.494], [6.869, 2.256, 23.102], [8.841, 3.379, 25.1], [9.172, 5.338, 12.709], [4.065, 9.297, 15.199], [-0.051, 7.032, 14.288], [9.785, 3.334, 14.397], [1.803, 10.356, 14.465], [3.823, 8.65, 16.612], [8.249, 7.095, 15.503], [-0.304, 5.66, 16.385], [8.782, 1.607, 11.081], [4.573, 9.298, 17.703], [1.591, 5.299, 21.023], [3.96, 1.293, 18.341], [0.579, 9.431, 18.387], [1.36, 6.789, 21.159], [8.617, 5.577, 22.195], [4.116, 0.58, 13.607], [-0.125, 8.171, 16.432], [1.457, 4.764, 19.566], [5.1, 5.064, 16.016], [0.983, 8.276, 17.542], [7.81, 9.093, 20.229], [4.086, 6.37, 14.055], [6.348, 9.493, 20.373], [1.324, 6.961, 18.138], [7.789, 2.795, 19.426], [8.262, 9.118, 18.779], [2.565, 5.542, 15.919], [5.636, 3.557, 15.845], [2.896, 9.733, 20.26], [6.49, 3.234, 20.083], [2.914, 3.396, 17.33], [9.682, 6.906, 15.698], [4.022, 2.805, 18.158], [9.348, 7.933, 22.777], [5.408, 4.767, 11.694], [8.224, 7.034, 22.264], [0.278, 3.372, 17.235], [8.823, 10.003, 20.984], [8.209, 3.566, 18.2], [3.131, 9.955, 14.063], [3.94, 5.965, 15.446], [8.533, 0.373, 11.942]]}, "run_times": ["melt and quench of 2 cells with the learned potential PET-MAD, 64 runs (186 atoms): 3,452 to 8,199 s each on 4 vCPUs (AMD EPYC, Intel Xeon).", "r²SCAN relaxation, 126 runs (186 atoms): 158 to 898 s each on 16 vCPUs (AMD EPYC, Intel Xeon).", "HSE06 single point, 4 runs (186 atoms): 742 to 1,096 s each on 16 vCPUs (AMD EPYC)."]}